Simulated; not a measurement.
{"formula": "LaTi2Al20", "space_group": "Fd-3m", "property": "sound speeds, the Debye temperature, and rough estimates of the thermal conductivity", "method": {"name": "Christoffel's equation for sound, starting from the crystal as relaxed in r²SCAN+rVV10", "program": "dft", "run_in": "r²SCAN+rVV10", "by_quantity": ["Debye temperature, longitudinal speed of sound, transverse speed of sound: r²SCAN+rVV10, from the elastic constants"], "in_general": "The elastic constants, from strained cells in the ground state's own method, give the speeds and the Debye temperature. Cahill's model gives the conductivity of a glass, and Slack's formula a rough one for the crystal, with no scattering calculated and the anharmonicity guessed from Poisson's ratio. In our test on 51 measured crystals, with r²SCAN's elastic constants, Slack's was typically off by a factor of 2.6, either way. The ground state's own program gives the stresses. Our own scripts fit the elastic constants to them, and apply the published formulas."}, "structure": {"origin_choice": 2, "cell": {"a": 14.632}, "sites": [["La", "8a", 0.125, 0.125, 0.125], ["Ti", "16d", 0.5, 0.5, 0.5], ["Al", "16c", 0, 0, 0], ["Al", "48f", 0.4873, 0.125, 0.125], ["Al", "96g", 0.0589, 0.0589, 0.3262]], "relaxed_in": "r²SCAN+rVV10", "starting_structure": "a measured one from the Crystallography Open Database"}, "values": {"longitudinal_sound_speed_of_a_polycrystal_in_km/s": 7.53, "shear_sound_speed_of_a_polycrystal_in_km/s": 4.59, "Debye_mean_of_the_sound_speeds_in_km/s": 5.06, "highest_sound_speed_in_any_direction_in_km/s": 7.73, "lowest_sound_speed_in_any_direction_in_km/s": 4.24, "acoustic_impedance_of_a_polycrystal_in_MRayl": 24.7, "Debye_temperature_from_the_elastic_constants_in_K": 586, "least_lattice_thermal_conductivity_at_300_K_by_Cahill's_model_in_W/(m_K)": 1.14, "lattice_thermal_conductivity_at_300_K_by_Slack's_formula_in_W/(m_K)": null}, "notes_on_the_results": {"notes": ["Sound, from the elastic constants by the DFT code's r²SCAN+rVV10: in a polycrystal 7.53 km/s lengthwise and 4.59 in shear, from a bulk modulus of 93.7 GPa, a shear modulus of 69.2 GPa and a density of 3.28 g/cm³. Its acoustic impedance is 24.7 MRayl.", "The three waves' speeds in km/s are 7.25, 4.84 and 4.84 along a. Over all directions they range from 4.24 to 7.73.", "Debye temperature: 586 K, from a mean speed of 5.06 km/s, which is over the single crystal's directions and weights the slowest waves most.", "Cahill's model gives 1.14 W/(m K) at 300 K for the conductivity that its lattice would have as a glass, which is roughly the least that it could have.", "In r²SCAN+rVV10 it is a metal, whose electrons carry and scatter heat, so Slack's estimate is left out."]}, "run_times": {"this_calculation": ["r²SCAN+rVV10 relaxation in a fixed cell for the elastic constants, 2 runs (46 atoms, 7×7×7 k-mesh, 5 steps): 2.8 to 3.0 min each on 16 vCPUs (AMD EPYC)."]}}